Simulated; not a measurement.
{"formula": "MgZn7Se8", "space_group": "F-43m", "property": "point defect", "of": {"defect": "Se vacancy", "site": ["Se", "16e", 0.6251, 0.6251, 0.6251]}, "method": {"name": "HSE06 supercell at one k-point, with the atoms relaxed from where r²SCAN left them after a search in PBEsol, and corrected for its size, with r²SCAN's changes of energy in a larger supercell of 128 atoms", "program": "VASP 6.6.1, with our DFT code for the band gap and the permittivities, and pydefect 0.10.1 for the correction", "known_error": "Seven anion vacancies' levels were 0.5 eV from measured ones on average; those tests had no larger supercell and no relaxation in the hybrid."}, "notes": ["An element's sites are numbered in the order in which the structure lists them.", "The remaining notes are on the crystal's structure and ground state.", "The gap in r²SCAN is typically 20 to 30% too narrow, by our tests."], "caution": "Some of these results are doubtful; see the notes after them.", "structure": {"cell": {"a": 11.402}, "sites": [["Mg", "4a", 0, 0, 0], ["Zn", "4b", 0.5, 0.5, 0.5], ["Zn", "24g", 0, 0.25, 0.25], ["Se", "16e", 0.128, 0.128, 0.128], ["Se", "16e", 0.6251, 0.6251, 0.6251]], "relaxed_in": "r²SCAN", "starting_structure": "an ordered model of a disordered alloy, made by putting other elements into a structure from the Materials Project or the Crystallography Open Database and relaxing it with the learned potential PET-OMat"}, "values": {"host_band_gap_eV": 2.49, "stable_charges": [2, 0], "further_charges_may_be_stable": true, "transition_levels": [{"charges": "+2/0", "above_valence_band_eV": 1.65, "below_conduction_band_eV": 0.84}]}, "ground_state": {"method": "r²SCAN", "program": "our DFT code", "energy_above_hull_meV_per_atom": 9, "magnetic_order": "none"}, "notes_on_the_results": {"notes": ["Charges from +2 to 0 were calculated, in a supercell of 64 atoms whose images lie 11.4 Å apart. There, at one mean-value k-point, away from Γ, VASP relaxed 14 defect structures with PBEsol, and then, with r²SCAN, the best at each charge that the defect held. A relaxation stops, often at its first step in the second functional, once it is predicted to gain under 4 meV more in the first or 8 meV in the second, and that gain is counted. One that runs out of steps may have up to 50 meV left. The size correction (after Kumagai and Oba) uses a static permittivity of 9.1. Each of two sites of Se had its own search through the charges. The numbers here are for the site Se2, on which the defect costs least in r²SCAN, to within 0.1 eV, in mid-gap.", "VASP then relaxed the perfect cell and three of the defect's structures in HSE06, on the same lattice. The perfect cell's atoms hardly moved. The valence-band top is the perfect cell's highest level, moved by r²SCAN's step from its k-point to the true top, and the gap of 2.5 eV is HSE06's by our DFT code.", "With r²SCAN, VASP also relaxed the states that are stable or nearly so in a larger supercell, of 128 atoms whose images lie 16.1 Å apart, and corrected them likewise. That changed their energies by +0.05 eV at +2, +0.04 eV at +1 and +0.05 eV at 0. HSE06 wasn't run in that cell, and its energies at those charges are given the same changes.", "As the Fermi level rises through the gap, the defect's charge seems to go from +2 to 0. (+2/0) lies 1.65 eV above the valence-band top and 0.84 eV below the conduction-band bottom. It takes more than one electron at once (negative U), and there the charge +1 lies 0.40 eV higher. No negative state was found to be stable in the gap.", "Counting from the valence-band top, the study from r²SCAN's energies, in the same gap, has (+2/0) at 1.54 eV.", "At a charge of +2, its 4 nearest Zn (at first 2.47 Å away) move about 0.6 Å outwards. At a charge of 0, its 4 nearest Zn (at first 2.47 Å away) move by up to 0.5 Å outwards and 0.6 Å inwards.", "The defect's own relaxation in HSE06 gained 0.03 eV at +2, 0.03 eV at +1 and 0.02 eV at 0.", "The following capture's numbers are only for information, and aren't settled, since one of its two states isn't counted as stable. At a charge of 0 the defect can capture a hole from the valence-band top, which frees 1.25 eV. The atoms then move, by 9.6 amu^½ Å in mass-weighted distance, and give 0.98 eV to phonons, so the emission peaks at 0.26 eV. Of that relaxation, 0.07 eV is the correction for the cell's size, mostly for the ions' polarisation beyond it. The motion and its forces are only those within the cell. By the forces that set off that motion, the phonons' mean energy is 16 meV, and so the Huang–Rhys factor is 62. That makes the band 0.29 eV wide at half its height in the cold, and 0.54 eV at 300 K. The two states' parabolas cross 0.02 eV up, which is the classical barrier to capture without light. Any error in HSE06's gap passes into these energies. This capture is at the level (+1/0), 1.25 eV above the valence-band top and 1.24 eV below the conduction-band bottom. That isn't among the levels above, since the state at a charge of +1 misses being stable by 0.40 eV where it comes nearest. In that state, with one unpaired electron and 45% of the atoms' spin on three Zn, its 4 nearest Zn (at first 2.47 Å away) move by up to 0.5 Å outwards.", "No run was made at a negative charge, since the search stops where PBEsol shows no level of the defect's own for more electrons, so such a state isn't ruled out.", "The levels on the other site are only for information, and are from r²SCAN's energies in the first supercell, counted from HSE06's valence-band top. On Se1 it costs 0.26 eV more in mid-gap, and has (+2/0) at 1.32 eV.", "The study in r²SCAN has these doubts, which the hybrid hasn't tested. A separate search, for the crystal's doping limits, found this defect lower in the first supercell, with a formation energy at the valence-band top of 4.57 eV at a charge of −1, though perhaps on another site. So a stable charge or a level may be missing or wrong here.", "HSE06 often makes so wide a gap too narrow, by a few tenths of an eV or, in the widest, by over 2 eV, so levels may lie further from one edge or both than is given, and one just inside the true gap may be missed."]}, "run_times": {"this_property": ["Our DFT code, r²SCAN single point (16 atoms, 3×3×3 k-mesh): 11 s on 4 vCPUs (AMD EPYC).", "Our DFT code, HSE06 single point with band energies (16 atoms, 3×3×3 k-mesh, bands at 1 k-point): 47 s on 16 vCPUs (AMD EPYC).", "Our DFT code, r²SCAN single point with band energies (16 atoms, 4×4×4 k-mesh, bands at 4 k-points): 15 s on 4 vCPUs (AMD EPYC).", "Our DFT code, r²SCAN DFPT Γ-point phonons, permittivity and Born charges with their ground state (16 atoms, 4×4×4 k-mesh, further k-points of its own for the field's response): 81 s on 16 vCPUs (AMD EPYC).", "pydefect, finite-size charge corrections, 18 runs: 2 to 3 s each on 4 vCPUs, summing to 37 s.", "Its runs, timed or not, include those on the perfect crystal, and the semilocal search for the defect's structures."]}}